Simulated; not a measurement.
{"formula": "Mo3S7Cl4", "space_group": "P2_1/c", "property": "Bader charges", "method": {"name": "r²SCAN+rVV10, with Bader's analysis of the density", "program": "our DFT code", "known_error": "In our tests on over 100 crystals, our DFT code's and VASP's mean charges of an element differed by 0.01 e in the median, and by about 0.3 e at most, in perchlorates, where our DFT code's match a calculation with all the electrons."}, "notes": ["Sites are numbered by element in the order of the structure's list, and are given only where an element's atoms differ by 0.05 e or more.", "A Bader charge is not an oxidation state: in a salt it's usually smaller, and in an alloy it also counts how the atoms share the space.", "Our own script averages the atoms' charges, and gives any maximum of the density on a bond between two like atoms of a non-metal or metalloid to those atoms.", "The remaining notes are on the crystal's structure and ground state.", "The gap in r²SCAN+rVV10 is typically 20 to 30% too narrow, by our tests."], "structure": {"cell": {"a": 9.395, "b": 12.113, "c": 13.901, "beta": 123.32}, "sites": [["Mo", "4e", 0.0981, 0.1626, 0.2755], ["Mo", "4e", 0.1413, 0.1163, 0.7818], ["Mo", "4e", 0.3799, 0.2472, 0.2927], ["S", "4e", 0.0914, 0.2158, 0.9083], ["S", "4e", 0.096, 0.2321, 0.6331], ["S", "4e", 0.1226, 0.7047, 0.7528], ["S", "4e", 0.3193, 0.0456, 0.2783], ["S", "4e", 0.3848, 0.1212, 0.4273], ["S", "4e", 0.3997, 0.047, 0.7925], ["S", "4e", 0.436, 0.1193, 0.9356], ["Cl", "4e", 0.0301, 0.0164, 0.3766], ["Cl", "4e", 0.1256, 0.5513, 0.3888], ["Cl", "4e", 0.3121, 0.7154, 0.0931], ["Cl", "4e", 0.4343, 0.2383, 0.1367]], "relaxed_in": "r²SCAN+rVV10", "starting_structure": "a measured one from the Crystallography Open Database"}, "values": {"mean_charges_e": {"Mo": 1.43, "S": -0.28, "Cl": -0.58}, "charges_of_unlike_sites_e": {"Mo1": 1.41, "Mo2": 1.41, "Mo3": 1.49, "S1": -0.19, "S2": -0.58, "S3": -0.26, "S4": -0.28, "S5": -0.2, "S6": -0.25, "S7": -0.21, "Cl1": -0.56, "Cl2": -0.57, "Cl3": -0.61, "Cl4": -0.59}, "mean_basin_volumes_Å3": {"Mo": 12.0, "S": 24.0, "Cl": 29.7}}, "ground_state": {"method": "r²SCAN+rVV10", "program": "our DFT code", "energy_above_hull_meV_per_atom": 0, "magnetic_order": "none"}, "notes_on_the_results": {"notes": ["The basins leave out 2% of the cell, where the density is under 0.001 electrons per bohr³."]}, "run_times": {"this_property": ["Our DFT code, r²SCAN+rVV10 single point with Bader charges (56 atoms, 36 k-points): 52 s on 16 vCPUs (AMD EPYC)."]}}